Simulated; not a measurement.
{"material": "amorphous SiO₂/largely crystalline HfO₂ with an oxide layer of 75% V and 25% La", "family": "dipole layers between amorphous silica and largely crystalline hafnia", "design": {"dopant": "La", "codopant": "V", "share": 75}, "added_cations_1e14_per_cm2": {"La": 1.81, "V": 5.44}, "method": "Learned potentials made this structure. NEP89 quenched the two films, and PET-MAD relaxed them, and then, with every mass set to 25 u, melted the middle of the stack at 5000 K, held it at 3200 K for 4.5 ps, cooled it to 1400 K in 9 ps and then to 100 K, and relaxed it. r²SCAN at 500 eV (PAW, Γ point, dipole correction) then relaxed it for up to 12 steps, towards 0.12 eV/Å. Atoms tagged 0 stayed where the potentials put them, and those tagged 2 moved as one body. The undoped stacks' and crystalline oxides' values were calculated beforehand in the DFT code, with the same PAW files. A threshold shift is the vacuum step of a blank, which is the same stack with a layer of HfO₂, less this stack's.", "check_against_measurements": "This method missed its check: for six elements, differences between mean shifts were 0.32 V off, where 0.25 was allowed and predicting no change gives 0.44. That supports a large change's direction, and not its size. The other quantities are unchecked. No measured shift was compared for V.", "limits": "There is no silicon channel, gate metal or fixed charge, and the layer was put at the interface by hand. The potentials have no explicit long-range electrostatics. PET-MAD's energies favour large dipoles more than r²SCAN's do, so it probably exaggerates differences between layers. The slab's free faces can set its gap. The melt's height is fixed by an assumed volume for each oxide, which the added thickness mostly repeats.", "note": "This is one small glass. Its step scatters from glass to glass by 0.6 to 1.2 V, depending on the layer, so only the mean of many is a prediction. A state's shares are as the DFT code divides it among the atoms, and another division would give other shares.", "zero_of_the_shifts": "The blank only adds HfO₂ to HfO₂, which should shift nothing, yet its vacuum step lies 0.26 ± 0.05 V from that of the stack with no layer, for an unknown cause. So the zero of these shifts is unsure by about that much, and those from the blank were mostly more negative than the measured ones.", "threshold_shift_of_all_cells_V": {"mean": -0.343, "standard_error": 0.073, "cells": 127, "mean_from_the_stack_with_no_layer": -0.077}, "r2SCAN": {"vacuum_step_hafnia_less_silica_eV": -0.128, "slab_gap_eV": 1.737, "highest_filled_state_shares": {"O": 0.95, "Si": 0.0, "Hf": 0.05, "V": 0.0, "La": 0.0}, "lowest_empty_state_shares": {"O": 0.28, "Si": 0.01, "Hf": 0.0, "V": 0.7, "La": 0.0}, "threshold_shift_V": -1.267, "largest_force_left_eV_per_angstrom": 0.108, "dopants": {"La": {"effective_coordination_number": 4.1, "oxygen_bond_angstrom": 2.315, "share_of_its_oxygens_on_Si": 0.33, "share_of_its_oxygens_on_Hf": 0.33}, "V": {"effective_coordination_number": 3.9, "oxygen_bond_angstrom": 1.727, "share_of_its_oxygens_on_Si": 0.18, "share_of_its_oxygens_on_Hf": 0.5}}, "Si_O_Si_bridges": 45, "oxygens_on_one_Si": 6, "O_O_bonds": 0}, "structure_from_the_learned_potentials": {"cell_angstrom": [10.5, 10.5, 30.0], "elements": "O O Si O Si O O O O O Si Si O O O O O O O Si O O Si O O O O O Si O O O O Si O Si O Si O O Si O O O Si O O O Si O Si Si Si Si Si O O O O O O O O O Si Si Si Si O Si O Si O O O Hf O O O O O O O Hf Hf O O O O O Hf Hf O O O O O O Hf Hf O O Hf O Hf O O Hf Hf O Hf Hf O O Hf O Hf O O Hf O O O O O O Hf O Hf O O Hf O O O Hf O Hf Hf O O Hf Hf O O O V O V O V O O V O O O O La O O O O O V V La O O O", "tags": "11101100100001111100010011001010101110101001101101000000001100000111111121221212111222211121221111211111122112211222122221212222112211121122211211111111111111111111111111", "positions_angstrom": [[0.859, 3.608, 11.96], [10.433, 3.996, 9.567], [2.259, 0.464, 9.568], [2.556, 7.418, 8.775], [0.334, 2.808, 10.629], [9.516, 10.187, 16.034], [2.048, 0.667, 7.948], [3.734, 3.728, 6.014], [1.454, 9.594, 9.909], [0.396, 8.59, 7.73], [4.088, 7.032, 8.424], [5.14, 9.681, 6.895], [4.251, 5.845, 7.337], [0.15, 9.171, 18.794], [5.58, 0.354, 12.237], [7.854, 1.536, 13.287], [0.255, 7.299, 10.081], [7.257, 6.793, 13.068], [7.866, 5.01, 7.625], [4.957, 4.532, 6.698], [5.914, 10.472, 8.097], [8.151, 0.042, 9.52], [1.022, 4.642, 8.588], [4.654, 8.32, 7.634], [6.757, 2.096, 10.718], [6.062, 9.142, 10.212], [7.579, 8.41, 7.926], [7.849, 2.363, 8.364], [8.252, 8.098, 13.437], [9.134, 9.117, 5.853], [10.443, 1.866, 14.291], [1.551, 3.405, 7.676], [7.058, 4.455, 9.908], [1.189, 8.236, 9.078], [5.632, 5.802, 15.03], [10.077, 6.913, 11.501], [4.112, 8.728, 11.973], [7.139, 3.821, 8.444], [3.025, 5.361, 11.977], [9.204, 5.132, 5.482], [1.602, 4.902, 12.659], [6.347, 9.361, 5.82], [3.873, 10.435, 6.222], [2.335, 4.918, 9.535], [7.879, 5.353, 12.568], [7.524, 7.031, 5.739], [6.646, 4.319, 12.346], [1.506, 1.752, 10.243], [2.306, 0.413, 6.364], [3.779, 0.238, 10.168], [7.704, 5.474, 6.076], [7.001, 9.549, 8.92], [0.225, 5.644, 5.87], [2.143, 3.384, 6.134], [7.676, 8.526, 6.3], [5.615, 3.677, 7.915], [6.231, 4.824, 5.67], [2.024, 1.841, 5.631], [4.543, 6.332, 9.848], [9.4, 2.029, 10.715], [0.423, 7.21, 5.414], [0.58, 5.734, 7.463], [1.295, 9.807, 5.698], [1.266, 4.502, 5.305], [0.193, 8.676, 6.138], [3.636, 5.114, 10.485], [6.185, 3.607, 10.962], [8.074, 1.627, 9.837], [8.897, 5.775, 11.372], [6.624, 0.427, 13.468], [4.601, 3.802, 10.698], [4.845, 9.853, 11.118], [9.153, 6.859, 22.86], [6.987, 1.316, 17.362], [7.404, 9.611, 24.634], [5.656, 8.322, 24.254], [9.468, 2.709, 19.349], [2.158, 4.339, 22.67], [0.395, 4.986, 21.054], [3.908, 1.929, 24.693], [4.306, 9.144, 15.676], [5.262, 7.558, 19.95], [8.437, 2.858, 15.624], [9.16, 3.08, 24.258], [0.405, 0.495, 23.16], [5.662, 4.33, 22.674], [0.409, 1.929, 24.687], [4.216, 1.293, 17.117], [0.15, 0.42, 20.974], [7.358, 5.607, 20.852], [9.154, 8.323, 24.253], [9.384, 9.302, 20.592], [3.901, 9.613, 24.628], [7.405, 7.171, 24.681], [0.331, 1.763, 17.076], [4.137, 0.229, 21.053], [3.882, 2.951, 20.887], [0.09, 7.734, 20.72], [7.405, 5.74, 23.154], [7.631, 1.628, 19.366], [7.317, 0.299, 20.896], [9.253, 5.939, 18.966], [5.711, 9.423, 20.528], [2.685, 7.929, 18.265], [3.789, 1.405, 19.499], [3.903, 7.173, 24.68], [3.906, 4.368, 24.626], [2.247, 4.221, 20.628], [0.475, 1.137, 19.132], [0.401, 9.614, 24.625], [3.904, 5.742, 23.154], [3.44, 9.622, 17.351], [5.662, 2.255, 19.325], [7.41, 1.927, 24.695], [3.906, 0.495, 23.166], [0.407, 4.37, 24.622], [3.933, 6.416, 18.916], [5.659, 9.581, 22.676], [2.156, 6.861, 22.856], [5.66, 3.077, 24.261], [2.158, 1.609, 22.872], [7.335, 5.466, 17.158], [5.655, 6.855, 22.864], [4.887, 10.008, 18.774], [2.153, 9.585, 22.67], [9.158, 4.334, 22.671], [2.158, 3.081, 24.256], [5.659, 1.606, 22.879], [5.637, 3.934, 20.607], [7.495, 3.102, 20.791], [9.156, 1.609, 22.874], [7.407, 0.492, 23.167], [7.937, 8.274, 17.663], [7.261, 9.401, 13.571], [3.907, 5.488, 20.926], [2.154, 8.325, 24.25], [8.948, 0.118, 18.782], [7.072, 6.717, 19.055], [0.405, 5.744, 23.148], [7.41, 4.367, 24.629], [9.15, 9.584, 22.674], [9.077, 4.428, 20.456], [0.632, 7.077, 18.955], [0.406, 7.174, 24.676], [10.345, 7.681, 17.07], [8.82, 4.504, 13.66], [5.66, 5.38, 16.605], [2.569, 6.917, 15.097], [2.362, 5.417, 15.726], [2.05, 5.612, 19.16], [9.369, 9.095, 17.438], [0.966, 5.355, 16.638], [5.648, 3.474, 16.342], [5.693, 1.777, 16.407], [5.895, 0.955, 14.811], [1.754, 10.417, 15.87], [1.94, 4.492, 14.201], [7.61, 8.345, 20.23], [4.564, 7.823, 14.002], [1.848, 2.56, 19.561], [8.945, 7.673, 14.787], [5.58, 5.053, 18.943], [9.34, 8.198, 12.207], [3.668, 5.157, 16.906], [0.363, 0.794, 15.75], [8.898, 2.685, 14.122], [9.255, 5.825, 15.988], [0.656, 6.225, 12.52], [2.264, 0.29, 18.615], [5.376, 6.964, 17.449]]}, "structure_after_r2SCAN": {"cell_angstrom": [10.5, 10.5, 30.0], "elements": "O O Si O Si O O O O O Si Si O O O O O O O Si O O Si O O O O O Si O O O O Si O Si O Si O O Si O O O Si O O O Si O Si Si Si Si Si O O O O O O O O O Si Si Si Si O Si O Si O O O Hf O O O O O O O Hf Hf O O O O O Hf Hf O O O O O O Hf Hf O O Hf O Hf O O Hf Hf O Hf Hf O O Hf O Hf O O Hf O O O O O O Hf O Hf O O Hf O O O Hf O Hf Hf O O Hf Hf O O O V O V O V O O V O O O O La O O O O O V V La O O O", "tags": "11101100100001111100010011001010101110101001101101000000001100000111111121221212111222211121221111211111122112211222122221212222112211121122211211111111111111111111111111", "positions_angstrom": [[0.838, 3.599, 11.902], [10.41, 3.973, 9.521], [2.23, 0.456, 9.562], [2.556, 7.418, 8.775], [0.296, 2.796, 10.6], [9.257, 10.006, 15.939], [2.048, 0.667, 7.948], [3.734, 3.728, 6.014], [1.424, 9.592, 9.91], [0.396, 8.59, 7.73], [4.088, 7.032, 8.424], [5.14, 9.681, 6.895], [4.251, 5.845, 7.337], [-0.169, 9.015, 18.741], [5.477, 0.316, 12.149], [7.676, 1.467, 13.251], [0.242, 7.278, 10.056], [7.156, 6.7, 12.961], [7.866, 5.01, 7.625], [4.957, 4.532, 6.698], [5.914, 10.472, 8.097], [8.15, 0.033, 9.517], [1.022, 4.642, 8.588], [4.654, 8.32, 7.634], [6.698, 2.054, 10.664], [6.04, 9.106, 10.174], [7.579, 8.41, 7.926], [7.849, 2.363, 8.364], [8.125, 8.016, 13.346], [9.134, 9.117, 5.853], [10.254, 1.716, 14.204], [1.551, 3.405, 7.676], [7.026, 4.434, 9.91], [1.189, 8.236, 9.078], [5.407, 5.72, 14.97], [10.033, 6.867, 11.465], [4.036, 8.657, 11.863], [7.139, 3.821, 8.444], [3.006, 5.365, 11.97], [9.204, 5.132, 5.482], [1.566, 4.876, 12.616], [6.347, 9.361, 5.82], [3.873, 10.435, 6.222], [2.317, 4.923, 9.539], [7.845, 5.273, 12.529], [7.524, 7.031, 5.739], [6.613, 4.224, 12.33], [1.466, 1.734, 10.227], [2.306, 0.413, 6.364], [3.754, 0.21, 10.102], [7.704, 5.474, 6.076], [7.001, 9.549, 8.92], [0.225, 5.644, 5.87], [2.143, 3.384, 6.134], [7.676, 8.526, 6.3], [5.615, 3.677, 7.915], [6.231, 4.824, 5.67], [2.024, 1.841, 5.631], [4.54, 6.317, 9.84], [9.356, 2.038, 10.719], [0.423, 7.21, 5.414], [0.58, 5.734, 7.463], [1.295, 9.807, 5.698], [1.266, 4.502, 5.305], [0.193, 8.676, 6.138], [3.622, 5.113, 10.481], [6.137, 3.561, 10.937], [8.047, 1.616, 9.831], [8.889, 5.691, 11.347], [6.481, 0.33, 13.409], [4.558, 3.783, 10.672], [4.789, 9.794, 11.052], [8.781, 6.638, 22.748], [6.681, 1.235, 17.256], [7.032, 9.39, 24.521], [5.284, 8.102, 24.142], [9.118, 2.491, 19.228], [1.786, 4.118, 22.558], [0.032, 4.783, 20.934], [3.535, 1.708, 24.58], [4.075, 8.994, 15.602], [4.926, 7.348, 19.884], [8.264, 2.75, 15.579], [8.788, 2.859, 24.146], [0.033, 0.274, 23.047], [5.289, 4.11, 22.561], [0.037, 1.708, 24.575], [3.919, 1.123, 17.01], [-0.229, 0.231, 20.866], [7.011, 5.395, 20.722], [8.782, 8.102, 24.14], [9.028, 9.103, 20.501], [3.529, 9.392, 24.516], [7.033, 6.95, 24.568], [0.09, 1.564, 16.978], [3.769, 0.008, 20.934], [3.522, 2.749, 20.778], [-0.266, 7.539, 20.652], [7.033, 5.519, 23.041], [7.282, 1.426, 19.27], [6.976, 0.08, 20.786], [8.942, 5.754, 18.842], [5.361, 9.212, 20.43], [2.389, 7.739, 18.192], [3.443, 1.204, 19.405], [3.53, 6.952, 24.567], [3.533, 4.147, 24.513], [1.879, 4.008, 20.524], [0.142, 0.91, 19.024], [0.029, 9.393, 24.512], [3.532, 5.521, 23.041], [3.138, 9.416, 17.264], [5.32, 2.032, 19.251], [7.037, 1.706, 24.582], [3.534, 0.274, 23.054], [0.035, 4.149, 24.509], [3.602, 6.205, 18.85], [5.287, 9.36, 22.563], [1.784, 6.64, 22.744], [5.288, 2.856, 24.148], [1.786, 1.388, 22.759], [7.007, 5.189, 17.132], [5.283, 6.634, 22.751], [4.576, 9.81, 18.663], [1.781, 9.364, 22.558], [8.786, 4.113, 22.558], [1.786, 2.86, 24.144], [5.286, 1.385, 22.766], [5.282, 3.716, 20.505], [7.149, 2.899, 20.679], [8.784, 1.388, 22.762], [7.035, 0.271, 23.054], [7.678, 8.001, 17.464], [7.137, 9.319, 13.461], [3.544, 5.274, 20.823], [1.782, 8.104, 24.137], [8.58, -0.116, 18.627], [6.736, 6.522, 18.954], [0.032, 5.523, 23.036], [7.038, 4.146, 24.516], [8.777, 9.363, 22.561], [8.73, 4.217, 20.331], [0.322, 6.906, 18.9], [0.034, 6.953, 24.563], [10.129, 7.551, 17.016], [8.747, 4.43, 13.648], [5.364, 5.205, 16.527], [2.274, 6.832, 15.088], [2.09, 5.308, 15.671], [1.706, 5.405, 19.051], [9.06, 8.94, 17.351], [0.65, 5.148, 16.491], [5.308, 3.321, 16.16], [5.375, 1.625, 16.288], [5.667, 0.779, 14.725], [1.506, 10.226, 15.742], [1.892, 4.388, 14.126], [7.269, 8.158, 20.056], [4.277, 7.707, 13.929], [1.48, 2.33, 19.486], [8.789, 7.585, 14.703], [5.208, 4.83, 18.84], [9.251, 8.134, 12.145], [3.379, 5.018, 16.846], [0.118, 0.606, 15.648], [8.745, 2.596, 14.083], [8.927, 5.778, 16.011], [0.636, 6.206, 12.478], [1.944, 0.088, 18.485], [5.106, 6.783, 17.401]]}, "run_times": ["melt and quench of 2 cells with the learned potential PET-MAD, 64 runs (170 atoms): 3,049 to 9,246 s each on 4 vCPUs (AMD EPYC).", "r²SCAN relaxation, 128 runs (170 atoms): 120 to 1,245 s each on 16 vCPUs (AMD EPYC, Intel Xeon).", "HSE06 single point, 4 runs (170 atoms): 857 to 1,393 s each on 16 vCPUs (AMD EPYC, Intel Xeon)."]}